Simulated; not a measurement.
{"formula": "MgP2O6", "space_group": "C2/c", "property": "point defect", "of": {"defect": "Al on Mg's site", "site": ["Mg", "4c", 0.25, 0.25, 0]}, "method": {"name": "r²SCAN supercell at one k-point, searched from several starting structures in PBEsol, corrected for its size, and set against HSE06's band edges", "program": "VASP 6.6.1, with our DFT code for the band edges and the permittivity, and pydefect 0.10.1 for the correction", "known_error": "Twenty donors' levels were 0.15 eV from measured ones on average, but the seven deeper than 0.1 eV were 0.4 off and the worst 1.4; formation energies were 0.5 eV off for Schottky and Frenkel pairs, nearly all in halides, and a like calculation of neutral oxygen vacancies was 0.8 eV off."}, "notes": ["Charges from +1 to −1 were calculated, in a supercell of 108 atoms whose images lie 10.0 Å apart. There, at one mean-value k-point, away from Γ, VASP relaxed twelve defect structures with PBEsol, and then, with r²SCAN, the best at each charge that the defect held. A relaxation stops, often at its first step in the second functional, once it is predicted to gain under 4 meV more in the first or 8 meV in the second, and that gain is counted. One that runs out of steps may have up to 50 meV left. The size correction (after Kumagai and Oba) uses a static permittivity of 4.6 to 6.0 by axis. Of two sites it is on the one that is lowest at a charge of +1, by 0.13 eV in PBEsol. Its other charges were started only there, and on another site its levels may differ.", "The remaining notes are on the crystal's structure and ground state.", "The gap in r²SCAN is typically 20 to 30% too narrow, by our tests."], "caution": "Some of these results are doubtful; see the notes after them.", "values": {"host_band_gap_eV": 7.74, "stable_charges": [1], "further_charges_may_be_stable": true, "transition_levels": [], "formation_energy_with_fermi_level_at_valence_band_top_eV": {"+1": -3.15}, "formation_energy_with_fermi_level_in_mid_gap_eV": 0.72, "growth_for_these_energies": {"favours_the_defect": "most", "chemical_potentials_from_elements_at_0_K_eV": {"Al": -4.33, "Mg": -4.08}, "in_equilibrium_with": ["elemental P", "solid AlP₃O₉ from the Materials Project", "solid AlPO₄ from the Materials Project"]}}, "structure": {"cell": {"a": 11.749, "b": 8.261, "c": 9.982, "beta": 119.04}, "sites": [["Mg", "4c", 0.25, 0.25, 0], ["Mg", "4e", 0, 0.5526, 0.25], ["P", "8f", 0.0088, 0.2383, 0.4768], ["P", "8f", 0.1972, 0.0096, 0.6967], ["O", "8f", 0.0289, 0.3809, 0.4033], ["O", "8f", 0.0493, 0.2588, 0.9185], ["O", "8f", 0.0759, 0.1072, 0.1517], ["O", "8f", 0.1444, 0.146, 0.5665], ["O", "8f", 0.2016, 0.4191, 0.8246], ["O", "8f", 0.2333, 0.0795, 0.8474]], "relaxed_in": "r²SCAN", "starting_structure": "a calculated one from the Materials Project"}, "ground_state": {"method": "r²SCAN", "program": "our DFT code", "energy_above_hull_meV_per_atom": 0, "magnetic_order": "none"}, "notes_on_the_results": {"notes": ["Aligned by the mean electrostatic potential, HSE06's valence-band top lies 0.87 eV below r²SCAN's, and its conduction-band bottom 0.35 eV above r²SCAN's, whose gap is 6.52 eV with the supercell's settings. Unless it is said below, a deep level stays put while those edges move, so its depth changes by that edge's shift.", "At a charge of +1, it has 6 O at 1.91 to 1.94 Å, where Mg had 6 O at 2.01 to 2.09 Å. At a charge of −1, it has 6 O at 1.85 to 2.04 Å, where Mg had 6 O at 2.01 to 2.09 Å, and one O atom has moved 1.2 Å off its site.", "The following capture's numbers are only for information, and aren't settled, since the energy of one of its two charges isn't. At a charge of −1 the defect can capture a hole from the valence-band top, which frees 5.33 eV. The atoms then move, by 3.4 amu^½ Å in mass-weighted distance, and give 1.97 eV to phonons, so the emission peaks at 3.36 eV. Of that relaxation, 0.34 eV is the correction for the cell's size, mostly for the ions' polarisation beyond it. The motion and its forces are only those within the cell. By the forces that set off that motion, the phonons' mean energy is 68 meV, and so the Huang–Rhys factor is 29. That makes the band 0.86 eV wide at half its height in the cold, and 0.92 eV at 300 K. The two states' parabolas cross 1.4 eV up, which is the classical barrier to capture without light. Any error in HSE06's gap passes into these energies. This capture is at the level (0/−1), 5.33 eV above the valence-band top and 2.41 eV below the conduction-band bottom. That isn't among the levels above, since the state at a charge of 0 misses being stable by 0.44 eV where it comes nearest. In that state, with one unpaired electron and 86% of the atoms' spin on one P and two O, it has 6 O at 1.88 to 1.98 Å, where Mg had 6 O at 2.01 to 2.09 Å, and one O atom has moved 0.7 Å off its site.", "At a charge of −1 the extra electrons spread widely from each of the search's usual starting structures that settled in PBEsol, whose conduction band lies too low. So four distorted starting structures were relaxed again at a k-point where that band lies 0.53 eV higher. The lowest structure that kept those electrons localised was relaxed in r²SCAN at the usual k-point, and kept them there too.", "At a charge of −1, but for the move of the conduction-band bottom to HSE06's, electrons are bound hardly more deeply than in the perfect crystal, if at all, and may lie on the host. So that charge isn't counted. Whether a charge more negative than +1 is stable isn't known, since that turns on an energy that this method can't give.", "These numbers aren't settled, and are only for information. With the Fermi level at the valence-band top, the formation energy came out at 3.06 eV at a charge of 0 and 8.39 eV at −1. Counted from the valence-band top, the runs put the level (+1/−1) at 5.77 eV.", "O₂ is taken as no richer than at 1000 K and 1 bar, and all else is at 0 K. With the Fermi level less than 3.15 eV above the valence-band top its energy is below zero, so it would form until it had pushed the Fermi level back.", "Only the nearest neighbours are listed, so longer bonds may be left out. HSE06 often makes so wide a gap too narrow, by a few tenths of an eV or, in the widest, by over 2 eV, so levels may lie further from one edge or both than is given, and one just inside the true gap may be missed. The edges' error also passes into the formation energies of charged states, and of those with a shallow or localised carrier.", "Another form of this crystal is 2 meV per atom lower, so this one may be unstable to a distortion that this supercell can't hold."]}, "run_times": {"this_property": ["Our DFT code, r²SCAN single point (36 atoms, 30 k-points): 37 s on 4 vCPUs (AMD EPYC).", "Our DFT code, HSE06 single point with band energies (36 atoms, 16 k-points, bands at 1 k-point): 1.8 min on 16 vCPUs (AMD EPYC).", "Our DFT code, r²SCAN single point with band energies (36 atoms, 48 k-points, bands at 4 k-points): 10 s on 16 vCPUs (AMD EPYC).", "Our DFT code, r²SCAN DFPT Γ-point phonons, permittivity and Born charges with their ground state (36 atoms, 30 k-points, further k-points of its own for the field's response): 94 s on 16 vCPUs (AMD EPYC).", "pydefect, finite-size charge corrections, 13 runs: 2 to 3 s each on 4 vCPUs (AMD EPYC), summing to 31 s.", "Its runs, timed or not, include those on the perfect crystal, and any on an element, but not those behind its hull of competing phases."]}}